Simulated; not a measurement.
{"formula": "CdSe", "space_group": "P6_3mc", "property": "point defect", "of": {"defect": "interstitial Se"}, "method": {"name": "HSE06 supercell at one k-point, with the atoms held where r²SCAN+rVV10 left them after a search in PBEsol, and corrected for its size", "program": "VASP 6.6.1, with our DFT code for the band gap and the permittivities, and pydefect 0.10.1 for the correction", "known_error": "This sort of defect wasn't checked systematically, but donors' levels deeper than 0.1 eV were 0.3 eV from measured ones on average, and anion vacancies' 0.5 eV."}, "notes": ["Charges from +2 to −2 were calculated, in a supercell of 56 atoms whose images lie 11.4 Å apart. There, at one mean-value k-point, away from Γ, VASP relaxed 20 defect structures with PBEsol, and then, with r²SCAN+rVV10, the best at each charge that the defect held. A relaxation stops, often at its first step in the second functional, once it is predicted to gain under 4 meV more in the first or 8 meV in the second, and that gain is counted. One that runs out of steps may have up to 50 meV left. The size correction (after Kumagai and Oba) uses a static permittivity of 9.7 to 9.9 by axis.", "Each charge's spin was chosen in PBEsol, at a k-point that splits degenerate levels, so a higher one may be the true one. Only its likeliest places were calculated, so a lower one may have been missed. Only the nearest neighbours are listed, so longer bonds may be left out.", "The remaining notes are on the crystal's structure and ground state.", "A crystal with this formula and space group has been made, but this one began from another, predicted structure, and needn't have the same arrangement of atoms."], "caution": "Some of these results are doubtful; see the notes after them.", "values": {"host_band_gap_eV": 1.55, "stable_charges": [2, 1, 0], "transition_levels": [{"charges": "+2/+1", "above_valence_band_eV": 0.33, "below_conduction_band_eV": 1.22}, {"charges": "+1/0", "above_valence_band_eV": 0.4, "below_conduction_band_eV": 1.15}]}, "structure": {"cell": {"a": 4.316, "c": 14.081}, "sites": [["Cd", "2a", 0, 0, 0], ["Cd", "2b", "1/3", "2/3", 0.2501], ["Se", "2a", 0, 0, 0.1877], ["Se", "2b", "1/3", "2/3", 0.4379]], "relaxed_in": "r²SCAN+rVV10", "starting_structure": "a calculated one from the Open Quantum Materials Database"}, "ground_state": {"method": "r²SCAN+rVV10", "program": "our DFT code", "energy_above_hull_meV_per_atom": 0, "magnetic_order": "none"}, "notes_on_the_results": {"notes": ["VASP then ran HSE06 on three of the defect's structures and on the perfect cell, with the atoms held. Those are the states that were stable in r²SCAN or might become so, and the hybrid hasn't tested any other charge. The valence-band top is the perfect cell's highest level, moved by r²SCAN's step from its k-point to the true top, and the gap of 1.6 eV is HSE06's by our DFT code.", "As the Fermi level rises through the gap, the defect's charge goes from +2 to +1, then 0. (+2/+1) lies 0.33 eV above the valence-band top and 1.22 eV below the conduction-band bottom. (+1/0) lies 0.40 eV above the valence-band top and 1.15 eV below the conduction-band bottom. No negative state was found to be stable in the gap.", "Counting from the valence-band top, the study from r²SCAN+rVV10's energies, in the same gap, has (+2/+1) at 0.22 eV; (+1/0) at 0.35 eV.", "At a charge of 0, it has 1 Se at 2.42 Å and 3 Cd at 2.60 to 2.94 Å, and one Se atom has moved 1.2 Å away from it. At a charge of +1, with one unpaired electron and 79% of the atoms' spin on two Se, it has 1 Se at 2.33 Å and 1 Cd at 2.67 Å, and one Se atom has moved 1.2 Å away from it. At a charge of +2, it has 2 Se at 2.43 Å and 1 Cd at 2.72 Å, and one Cd atom has moved 1.7 Å away from it.", "The charge +1 is stable by only 0.04 eV, which is within this method's error, so it may not be stable at all.", "The remaining notes are on the crystal's structure and ground state.", "At its size, the gap in r²SCAN+rVV10 is typically 20 to 40% too narrow, by our tests, and can be under half the real one."]}, "run_times": {"this_property": ["Our DFT code, r²SCAN single point, 2 runs (8 atoms): 8 s (54 k-points) and 14 s (243 k-points) on 4 vCPUs (AMD EPYC).", "Our DFT code, r²SCAN single point with band energies, 3 runs (8 atoms): from 9 s (54 k-points, bands at 3 k-points) to 13 s (54 k-points, bands at 46 k-points) on 4 vCPUs (AMD EPYC), summing to 34 s.", "Our DFT code, HSE06 single point (8 atoms, 98 k-points): 45 s on 16 vCPUs (AMD EPYC).", "Our DFT code, r²SCAN DFPT Γ-point phonons, permittivity and Born charges with their ground state (8 atoms, 147 k-points, 400-point k-mesh for the density and further k-points of its own for the field's response): 86 s on 16 vCPUs (AMD EPYC).", "pydefect, finite-size charge corrections, 20 runs: 2 to 3 s each on 4 vCPUs, summing to 43 s.", "Its runs, timed or not, include those on the perfect crystal, and the semilocal search for the defect's structures."]}}